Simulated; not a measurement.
{"formula": "GaCrWO6", "space_group": "P4_2nm", "property": "Bader charges", "method": {"name": "r²SCAN+U (U = 1 eV on Cr and 3 eV on W), with Bader's analysis of the density", "program": "our DFT code", "known_error": "In our tests on over 100 crystals, our DFT code's and VASP's mean charges of an element differed by 0.01 e in the median, and by about 0.3 e at most, in perchlorates, where our DFT code's match a calculation with all the electrons."}, "notes": ["A Bader charge is not an oxidation state: in a salt it's usually smaller, and in an alloy it also counts how the atoms share the space.", "Our own script averages the atoms' charges, and gives any maximum of the density on a bond between two like atoms of a non-metal or metalloid to those atoms.", "The values leave out spin–orbit coupling.", "The remaining notes are on the crystal's structure and ground state.", "In our tests on oxides, the gap in r²SCAN with a U missed measured ones by 0.5 eV on average, and was about as often too wide as too narrow.", "r²SCAN+U can choose the wrong magnetic order, or give one to a crystal that really has none."], "values": {"mean_charges_e": {"Ga": 2.06, "Cr": 1.93, "W": 3.26, "O": -1.21}, "mean_basin_volumes_Å3": {"Ga": 6.9, "Cr": 7.7, "W": 8.4, "O": 11.7}}, "structure": {"cell": {"a": 4.581, "c": 8.903}, "sites": [["Ga", "2a", 0, 0, 0], ["Cr", "2a", 0, 0, 0.3296], ["W", "2a", 0, 0, 0.6637], ["O", "4c", 0.1945, 0.1945, 0.8259], ["O", "4c", 0.1959, 0.1959, 0.5044], ["O", "4c", 0.2007, 0.2007, 0.1639]], "relaxed_in": "r²SCAN+U (U = 1 eV on Cr and 3 eV on W)", "starting_structure": "a calculated one from the Alexandria database"}, "ground_state": {"method": "r²SCAN+U", "program": "our DFT code", "energy_above_hull_meV_per_atom": 17, "magnetic_order": "antiferromagnetic"}, "run_times": {"this_property": ["Our DFT code, r²SCAN+U single point with Bader charges (36 atoms, 128 k-points, spin-polarised): 45 s on 16 vCPUs (AMD EPYC)."]}}